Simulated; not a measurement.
{"formula": "Zr2Pt2GaBi", "space_group": "I-42d", "property": "point defect", "of": {"defect": "Ga vacancy"}, "method": {"name": "HSE06 supercell at one k-point, with the atoms held where r²SCAN left them after a search in PBEsol, and corrected for its size", "program": "VASP 6.6.1, with our DFT code for the band gap and the permittivities, our DFT code for the step to the valence-band top, and pydefect 0.10.1 for the correction", "known_error": "This sort of defect wasn't checked systematically, but donors' levels deeper than 0.1 eV were 0.3 eV from measured ones on average, and anion vacancies' 0.5 eV. Any check of this hybrid's levels against measurement, here or in the notes, used r²SCAN's step from the supercell's highest filled level to the valence-band top. None was repeated with the hybrid's own step, which is used here. That step is calculated in our DFT code, and is taken to be the same in VASP."}, "notes": ["Each charge's spin was chosen at a k-point that splits degenerate levels, and in PBEsol unless another came close there, so a higher one may be the true one.", "The remaining notes are on the crystal's structure and ground state.", "In an intermetallic compound, boride, carbide or silicide of a transition metal, the gap in r²SCAN can be too wide as well as too narrow.", "With spin–orbit coupling a gap in r²SCAN is usually too narrow, so it needn't be nearer the real one than the gap without."], "caution": "Some of these results are doubtful; see the notes after them.", "values": {"host_band_gap_eV": 1.25, "stable_charges": null, "transition_levels": [{"charges": "+2/+1", "above_valence_band_eV": null, "below_conduction_band_eV": null}, {"charges": "+1/0", "above_valence_band_eV": 0.35, "below_conduction_band_eV": 0.9}, {"charges": "0/-1", "above_valence_band_eV": 0.73, "below_conduction_band_eV": 0.52}, {"charges": "-1/-2", "above_valence_band_eV": 0.75, "below_conduction_band_eV": 0.49}, {"charges": "-2/-3", "above_valence_band_eV": 0.91, "below_conduction_band_eV": 0.33}]}, "structure": {"cell": {"a": 6.359, "c": 12.672}, "sites": [["Zr", "8c", 0, 0, 0.2442], ["Pt", "8d", 0.2343, 0.25, 0.125], ["Ga", "4a", 0, 0, 0], ["Bi", "4b", 0, 0, 0.5]], "relaxed_in": "r²SCAN", "starting_structure": "a calculated one from the Open Quantum Materials Database"}, "ground_state": {"method": "r²SCAN", "program": "our DFT code", "energy_above_hull_meV_per_atom": 0, "magnetic_order": "none"}, "notes_on_the_results": {"notes": ["Charges from +3 to −3 were calculated, in a supercell of 60 atoms whose images lie 11.9 Å apart. There, at one mean-value k-point, away from Γ, VASP relaxed 17 defect structures with PBEsol, and then, with r²SCAN, the best at each charge that the defect held. A relaxation stops, often at its first step in the second functional, once it is predicted to gain under 4 meV more in the first or 8 meV in the second, and that gain is counted. One that runs out of steps may have up to 50 meV left. The size correction (after Kumagai and Oba) uses a static permittivity of 22.", "VASP then ran HSE06 on seven of the defect's structures and on the perfect cell, with the atoms held. Those are the states that were stable in r²SCAN or might become so, and the hybrid hasn't tested any other charge. The valence-band top is the perfect cell's highest level, moved by HSE06's own step from its k-point to the true top, and the gap of 1.2 eV is HSE06's by our DFT code. These values leave out spin–orbit coupling, which narrows the ground state's gap by 0.14 eV. The step from the perfect cell's highest filled level to the valence-band top is 0.19 eV, by two HSE06 runs in our DFT code on r²SCAN's structures: the perfect supercell at its one k-point, and the crystal's own cell on a k-mesh. Having only one k-point shifts that level, usually downwards through the exact exchange, and counting the step from it cancels that error.", "A carrier is widely spread in the hybrid. In so small a cell its exchange with itself and the size correction then make its level too deep, so that isn't settled.", "A charge of +3 isn't counted, since its last carriers may belong to the host, and stay near the defect only in so small a cell. But it may be a real state of the defect.", "The level (+1/0) lies 0.35 eV above the valence-band top and 0.90 eV below the conduction-band bottom. (0/−1) lies 0.73 eV above the valence-band top and 0.52 eV below the conduction-band bottom. (−1/−2) lies 0.75 eV above the valence-band top and 0.49 eV below the conduction-band bottom. (−2/−3) lies 0.91 eV above the valence-band top and 0.33 eV below the conduction-band bottom.", "Counting from the valence-band top, the study from r²SCAN's energies, in the same gap, has (0/−1) at 0.72 eV; (−1/−2) at 0.81 eV; (−2/−3) at 0.96 eV.", "At a charge of +1, with two unpaired electrons and 50% of the atoms' spin on four Zr and one Pt, its 4 nearest Pt (at first 2.69 Å away) move about 0.05 Å outwards, and its 6 nearest Zr (at first 3.09 to 3.18 Å away) move by under 0.05 Å on average. At a charge of 0, with three unpaired electrons and 56% of the atoms' spin on six Zr, its 4 nearest Pt (at first 2.69 Å away) move about 0.05 Å outwards, and its 6 nearest Zr (at first 3.09 to 3.18 Å away) move by under 0.05 Å on average. At a charge of +2, with one unpaired electron and 52% of the atoms' spin on four Zr and one Pt, its 4 nearest Pt (at first 2.69 Å away) move about 0.05 Å outwards, and its 6 nearest Zr (at first 3.09 to 3.18 Å away) move about 0.05 Å outwards. At a charge of −1, with two unpaired electrons and 54% of the atoms' spin on five Zr and one Pt, its 4 nearest Pt (at first 2.69 Å away) move about 0.1 Å outwards, and its 6 nearest Zr (at first 3.09 to 3.18 Å away) move about 0.05 Å inwards. At a charge of +3, its 4 nearest Pt (at first 2.69 Å away) move about 0.05 Å outwards, and its 6 nearest Zr (at first 3.09 to 3.18 Å away) move about 0.1 Å outwards.", "At a charge of +2 a carrier has a wide orbital, which in so small a cell gains up to 0.10 eV too much by exchange with itself, so it may be bound that much less.", "The charges −1 and −2 are stable by 0.08 eV at most, which is within this method's error, so they may not all be stable.", "Separate calculations, on this crystal or similar ones, suggest that, at a charge of +3, the vacancy may have a lower structure than this search found, in which an atom of another element has left its own site for the empty one. So the values that this is estimated to change most aren't given, and others may be off by some tenths of an eV. The other values and notes are for the structures that were found, which may persist behind a barrier that wasn't calculated."]}, "run_times": {"this_property": ["Our DFT code, r²SCAN single point (12 atoms, 32 k-points): 12 s on 4 vCPUs (AMD EPYC).", "Our DFT code, HSE06 single point with band energies (12 atoms, 75 k-points, bands at 1 k-point): 83 s on 16 vCPUs (AMD EPYC).", "Our DFT code, r²SCAN single point with band energies (12 atoms, 75 k-points, bands at 4 k-points): 15 s on 4 vCPUs (AMD EPYC).", "Our DFT code, r²SCAN DFPT Γ-point phonons, permittivity and Born charges with their ground state (12 atoms, 5×5×5 k-mesh, further k-points of its own for the field's response): 84 s on 16 vCPUs (AMD EPYC).", "pydefect, finite-size charge corrections, 26 runs: 2 to 4 s each on 4 vCPUs (AMD EPYC), summing to 68 s.", "Our DFT code, HSE06 single point of the perfect supercell for the step to the valence-band top (60 atoms, 1 k-point): 43 s on 16 vCPUs (Intel Xeon).", "Our DFT code, HSE06 single point with band edges for the step to the valence-band top (12 atoms, 100 k-points): 56 s on 16 vCPUs (Intel Xeon).", "Its runs, timed or not, include those on the perfect crystal, and the semilocal search for the defect's structures."]}}